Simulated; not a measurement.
{"formula": "K2PbO3", "space_group": "Cmc2_1", "property": "band gap", "method": {"name": "HSE06, without phonons or spin–orbit coupling, but for the values that name the coupling", "program": "dft", "known_error": "In our tests on 150 semiconductors to which it gave 1 to 4 eV, HSE06 missed the measured gap by 0.3 eV on average, and was up to about 1 eV too narrow in ionic ones."}, "notes": ["The change that spin–orbit coupling makes to the gap is from HSE06 made self-consistent with it.", "Coordinates of k are in the reciprocal axes of the conventional cell.", "The remaining notes are on the crystal's structure and ground state.", "A real form can lie above another if it is made at high pressure or temperature. DFT can also misrank two forms, as r²SCAN puts rutile above anatase, and hcp Co above bcc."], "values": {"band_gap_eV": 2.74, "gap_type": "indirect, but nearly direct", "valence_top_at": "zone-boundary point k = (1, 0, 0)", "conduction_bottom_at": "Γ", "least_direct_gap_eV": 2.75, "least_direct_gap_at": "Γ", "band_gap_with_spin_orbit_eV": 2.74, "least_direct_gap_with_spin_orbit_eV": 2.76}, "structure": {"cell": {"a": 10.632, "b": 6.966, "c": 6.007}, "sites": [["K", "8b", 0.1627, 0.1381, 0], ["Pb", "4a", 0, 0.4007, 0.4679], ["O", "4a", 0, 0.1251, 0.3581], ["O", "8b", 0.1332, 0.4656, 0.733]], "relaxed_in": "r²SCAN", "starting_structure": "a calculated one from the Materials Project"}, "ground_state": {"method": "r²SCAN", "program": "dft", "energy_above_hull_meV_per_atom": 29, "band_gap_eV": 1.83, "band_gap_with_spin_orbit_eV": 1.85, "magnetic_order": "none"}, "notes_on_the_results": {"notes": ["The remaining notes are on the crystal's structure and ground state.", "The crystal lies 29 meV per atom above another structure of this formula, a measured one (COD 1527292) in space group P6_3/mcm."]}, "run_times": {"this_property": ["HSE06 single point with band energies, 2 runs (12 atoms): 21 s (3×3×3 k-mesh, bands at 1 k-point) and 29 s (60 k-points, bands at 4 k-points) on 16 vCPUs (AMD EPYC).", "HSE06+SOC single point with band energies (12 atoms, 3×3×3 k-mesh, bands at 1 k-point): 2.1 min on 16 vCPUs (AMD EPYC).", "Together these used 47 vCPU-minutes."]}}